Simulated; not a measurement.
{"formula": "RbK2UF6", "space_group": "R3", "property": "magnetic ordering temperature, exchange couplings and magnons", "method": {"name": "r²SCAN+U (U = 1 eV on uranium) fit to collinear orders' energies, with a classical Monte Carlo", "program": "The DFT code and UppASD 6.0.2", "known_error": "Our tests had too few crystals with such spins to give its error."}, "notes": ["These values belong to the calculated collinear order, which may well not be the real one, and another order would have others.", "The couplings are from the energies of collinear orders, with the relaxed crystal held. 10 runs were made, in cells of up to 40 atoms. The k-meshes have 24 to 60 points.", "The Curie–Weiss temperature is much rougher than an ordering temperature, and can have the wrong sign where couplings compete.", "With the same couplings, quantum spins S would have mean-field and Curie–Weiss temperatures (S + 1)/S times as large as these classical ones.", "With a U the couplings and magnons may still be too strong. Classical spins order too low, which can hide that in the temperature.", "The remaining notes are on the crystal's structure and ground state.", "The ground state's moments on uranium are the spins alone, without the orbital moments that spin–orbit coupling brings. The real moments on uranium, and their order, may be quite different, or they may vanish.", "In our tests on UO₂, CeO₂ and CeF₃, the gap in r²SCAN+U was about 1 to 3 eV too narrow (against the measured gaps in Chen and Kaltsoyannis, J. Phys. Chem. C 126, 11426, 2022; Lukens et al., Chemical Science, 2023; and Itoh et al., Journal of Luminescence, 2009).", "With spin–orbit coupling a gap in r²SCAN+U is usually too narrow, so it needn't be nearer the real one than the gap without.", "r²SCAN+U can choose the wrong magnetic order, or give one to a crystal that really has none."], "caution": "Some of these results are doubtful; see the notes after them.", "values": {"curie_temperature_K": null}, "structure": {"cell": {"a": 6.631, "c": 16.923}, "sites": [["Rb", "3a", 0, 0, 0], ["K", "3a", 0, 0, 0.2175], ["K", "3a", 0, 0, 0.7261], ["U", "3a", 0, 0, 0.5095], ["F", "9b", 0.0398, 0.3324, 0.1151], ["F", "9b", 0.078, 0.6769, 0.2683]], "relaxed_in": "r²SCAN+U (U = 1 eV on uranium)", "starting_structure": "a calculated one from the Alexandria database"}, "ground_state": {"method": "r²SCAN+U", "program": "dft", "energy_above_hull_meV_per_atom": 57, "magnetic_order": "ferromagnetic", "kind_of_order_is_decided_in_this_method": false}, "notes_on_the_results": {"notes": ["Because of the f moments of U, none of the figures below is given as a value.", "They are fitted to E = −Σ J e·e over pairs of unit vectors, so a positive J favours parallel spins. There are 2 couplings, out to 6.8 Å, which take in those of longer bonds. The fit misses the energies by 0.00 meV per spin, where those energies span 0.09 meV per spin. The spins are U 3.0 μB, by the orders' net moments. Spin–orbit coupling is left out, and the functional describes the f moments of U badly, so what follows may be far from the truth.", "The chief couplings in meV, each with the first atom's number of such neighbours: U–U +0.01 (6 at 6.63 Å), +0.01 (6 at 6.82 Å).", "All of one atom's couplings add up to: U +0.13 meV.", "In the model this order is stable against every small turn, so no spiral, canting or other order lies lower.", "In a classical Monte Carlo (UppASD) it orders at 0.41 K, against 0.52 K in mean field. The Curie–Weiss temperature is +0.52 K for these classical spins.", "Magnons, by UppASD's linear spin-wave theory without anisotropy: their band is 0.12 meV wide, and the stiffness D of ħω = Dq² is 0.67 meV Å². That is an exchange stiffness A of 0.00 pJ/m.", "The remaining notes are on the crystal's structure and ground state.", "The magnetic order is undecided, since the lowest states are too close to rank with confidence."]}, "run_times": {"this_property": ["r²SCAN+U single point, 10 runs (spin-polarised): from 18 s (20 atoms, 49 k-points) to 6.1 min (40 atoms, 30 k-points) on 16 vCPUs, summing to 17 min.", "UppASD, classical Heisenberg Monte Carlo temperature scan with the model's ground state and spin waves (1 spin and 6 couplings per cell, supercells of some thousands of spins): 17 s on 16 vCPUs (Intel Xeon).", "Together these used 4.6 vCPU-hours."]}}